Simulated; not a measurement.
{"property": "core-level binding energies and their shifts (XPS)", "surface": "amorphous SiO₂ with 4.1 OH per nm²", "species": "pyrrole (pyrrole), adsorbed whole. No atom of it is within bonding distance of the surface. It donates 1 hydrogen bond.", "structure_from": "r²SCAN+rVV10 in our DFT code relaxed it, after a search with a learned potential. It's the lowest structure found in which the adsorbate stays whole, and its reactions, which may lead lower, weren't searched for. In that functional it lies at -0.90 eV from the clean slab and the free adsorbate.", "series": ["Core levels after adsorption of aromatic rings on amorphous SiO₂ with 4.1 OH per nm², changing the ring", "Core levels after adsorption of pyrrole on hydroxylated amorphous oxides, changing the oxide", "Core levels after adsorption of pyrrole on hydroxylated SiO₂, changing its form and face", "Core levels after adsorption of pyrrole on the metals, nitrides and oxides that meet in selective deposition, changing the surface", "Core levels after adsorption of pyrrole on amorphous SiO₂, changing how the surface is ended"], "slab": "The slab was cut from a glass that the learned potential PET-MAD-S 1.6 quenched from the melt, and that r²SCAN+rVV10 relaxed to zero stress. Its lower part is held, and the cut bonds there are capped with H or OH. That potential chose which silanols to condense, and annealed the top, and r²SCAN+rVV10 then chose among several forms. Here its cell has 60 O, 29 Si, 17 H, 4 C and N in all, on 1.45 nm², which makes 0.69 of the added species per nm². This is one patch of 1.5 nm² of one glass, whose sites differ from each other and from other patches'. It has strained small rings, and hollows about 5 Å deep. The clean face is metastable, as a rearranged form of a slab of 101 atoms lies about 1.6 eV lower in r²SCAN+rVV10.", "definition": "A binding energy is the energy that takes one electron out of that atom's core shell, with the other electrons relaxed and the nuclei held, as in the main line of an X-ray photoelectron spectrum (XPS). It counts from the clean face's vacuum level, with the substrate's own lines held where they are on the clean face, as spectra are aligned in practice. A measured spectrum counts from the sample's Fermi level, and so lies several eV lower, so it's the distances between the lines here, the substrate's included, that compare with one. A shift is this line less the other, so that a positive one is a higher binding energy. Its initial-state part is the change in the depth of the shell's Kohn–Sham level without a hole, and its final-state part is the rest, which is negative where the hole is better screened. Satellites, multiplets and vibrations are left out.", "method": "Plane-wave PAW DFT in VASP 6.6.1, in r²SCAN, HSE06 and PBEsol, all on that one structure, with a cutoff of 450 eV, real-space projectors, Gaussian smearing of 0.05 eV, the Γ point, and the Coulomb kernel cut off across the vacuum. The PAW files are O, Si_GW, H, C and N_GW. Each energy is the difference of two self-consistent total energies, with and without the hole (ΔSCF). The hole is spherical and has no spin, and the rest of the core is frozen. The runs have no spin. The electron leaves the slab. Our own classical correction turns the thin slab, with a hole in every cell, into a thick solid with one hole. It treats the hole as a charge in a layered dielectric (after Komsa and Pasquarello, Phys. Rev. Lett. 110, 095505, 2013), whose permittivity is the slab's own answer to a field in r²SCAN. With a hole the bands' fillings are held, with few or no empty bands, so VASP's warnings of too few bands and of their order are expected. The energy is minimised until a step gains under 3 meV, or for at most 16 steps (twice, if those still gain over 30), in PBEsol from the ground state's orbitals, and then in each other functional from the last one's. That aims at the state which grows out of the ground state, though where the hole pulls an empty level down, electrons can drift into it. Charges are Bader's, from critic2, and count the hole's own. They're only a rough guide to a shift, since a hole makes its atom's basin swell, and the border between two atoms of one element moves easily. So a species' gain of Bader electrons overstates what the hole draws from the slab, most of all where its atom is bonded to the surface. A bond here is a distance within about 0.4 Å of the sum of two covalent radii.", "scale": "The calculation gives only differences, so each functional is made to match one measured line of each element, which no shift depends on: N 1s at 405.52 eV in NH3 gas (as given by Jana and Herbert, 2023); C 1s at 290.84 eV in CH4 gas (as given by Wang and Chong, 2025); O 1s at 539.9 eV in H2O gas (as given by Ozaki et al., 2016); Si 2p3/2 at 107.1 eV in SiH4 gas (our estimate from the 107.3 eV that Ozaki et al., 2016 give for Si 2p, which we take for the doublet's centre).", "known_errors": "Our lab check was on OH, water and small molecules on oxides, half of them on TiO₂. r²SCAN missed 14 measured shifts between two lines of one element in one sample by 0.30 eV on average, or 11% of their mean size (HSE06 by 0.31 eV and PBEsol by 0.29 eV), and by 1.1 at most, and had the right sign in 14 of the 14 of 0.2 eV or more. It missed 4 distances between lines of unlike elements by 0.34 eV on average, or 0.16% (HSE06 by 0.26 eV and PBEsol by 0.53 eV), and by 0.5 at most. That met our own marks. It had no case like this one, with such a species on this sort of substrate, so these values' errors may be larger. On the molecules by which we chose the PAW files, r²SCAN's shifts differed on average from those of all-electron PySCF, whose whole core relaxes, by 0.04 eV for N (1%; 8 molecules; 0.02 eV in the final-state part alone), 0.05 eV for C (1%; 10 molecules; 0.03 eV in the final-state part alone), 0.03 eV for O (2%; 8 molecules; 0.05 eV in the final-state part alone) and 0.18 eV for Si (7%; 6 molecules; 0.11 eV in the final-state part alone). In tests on a few insulators and semiconductors, a line moved by 0.03 eV on average and 0.16 at most with the holes twice as far apart, at the same coverage (21 holes, in PBEsol); by 0.03 eV on average and 0.10 at most with a thicker slab (9 holes, in PBEsol); by 0.01 eV on average and 0.08 at most with a finer k-mesh (15 holes, in PBEsol); by 0.03 eV on average and 0.13 at most with a cutoff of 600 eV and exact projectors (9 holes, in r²SCAN). Between our thin slabs of one compound, the distance of the substrate's own lines from each other varies by up to about 0.4 eV (0.7 in SrTiO₃). No shift of a surface species from a free molecule was checked against measurements, and such a one also has the error of the face's vacuum level. The lines are for this coverage, and include the field of the species in the other cells. In three PBEsol tests outside metals, a quarter of the coverage moved a line by 0.14 to 0.37 eV, or 14 to 27% of the species' change to the vacuum level. A line also depends on its structure: bonds 0.02 Å shorter moved one molecule's Hf 4f by 0.22 eV.", "substrate": {"about": "Its own lines are of a hole on one atom near the clean slab's middle, which is only 5 Å under its outermost atoms, moved by their initial-state shifts to the mean of that element's atoms there.", "binding_energy_eV": {"Si 2p3/2": {"r²SCAN": 108.86, "HSE06": 108.91, "PBEsol": 108.59}, "O 1s": {"r²SCAN": 538.2, "HSE06": 538.17, "PBEsol": 538.16}}, "standard_deviation_of_those_atoms'_levels_in_r²SCAN_eV": {"Si": 0.18, "O": 0.16}, "electronic_permittivity_in_the_slab's_middle_in_r²SCAN": 2.3, "change_of_the_vacuum_level_from_the_clean_face's_in_r²SCAN_eV": -0.06}, "lines": [{"line": "N 1s", "atom": "N1", "which_is": "N in pyrrole (which has no bond to the surface), bonded to H and 2 C", "atoms_like_it_with_itself": 1, "bond_lengths_ang": {"H": [1.01], "C": [1.37, 1.37]}, "hydrogen_bonds": ["donated to O, 1.99 Å from the H"], "height_over_the_clean_face's_outermost_heavy_atom_ang": -0.3, "binding_energy_eV": {"r²SCAN": 405.57, "HSE06": 405.58, "PBEsol": 405.57}, "shifts": [{"from": "free pyrrole's N bonded to H and 2 C", "eV": {"r²SCAN": -0.6, "HSE06": -0.6, "PBEsol": -0.67}, "initial-state_part_in_r²SCAN_eV": 0.28, "final-state_part_in_r²SCAN_eV": -0.88}], "in_r²SCAN": {"bader_charge_without_and_with_the_hole_e": [-1.38, -1.29], "species'_gain_of_bader_electrons_with_the_hole": 0.08, "correction_for_the_hole's_images_already_included_eV": 2.31}}, {"line": "C 1s", "atom": "C2", "which_is": "C in pyrrole (which has no bond to the surface), bonded to H, N and C", "atoms_like_it_with_itself": 2, "bond_lengths_ang": {"H": [1.08], "N": [1.37], "C": [1.38]}, "height_over_the_clean_face's_outermost_heavy_atom_ang": -1.5, "binding_energy_eV": {"r²SCAN": 290.36, "HSE06": 290.41, "PBEsol": 290.38}, "shifts": [{"from": "free pyrrole's C bonded to H, N and C", "eV": {"r²SCAN": -0.4, "HSE06": -0.4, "PBEsol": -0.47}, "initial-state_part_in_r²SCAN_eV": 0.46, "final-state_part_in_r²SCAN_eV": -0.86}], "in_r²SCAN": {"bader_charge_without_and_with_the_hole_e": [0.28, -0.74], "species'_gain_of_bader_electrons_with_the_hole": 0.07, "range_of_the_like_atoms'_initial-state_shifts_from_this_one_eV": [0.0, 0.13], "correction_for_the_hole's_images_already_included_eV": 2.28}}, {"line": "C 1s", "atom": "C3", "which_is": "C in pyrrole (which has no bond to the surface), bonded to H and 2 C", "atoms_like_it_with_itself": 2, "bond_lengths_ang": {"H": [1.08], "C": [1.38, 1.42]}, "height_over_the_clean_face's_outermost_heavy_atom_ang": -1.1, "binding_energy_eV": {"r²SCAN": 289.53, "HSE06": 289.56, "PBEsol": 289.58}, "shifts": [{"from": "free pyrrole's C bonded to H and 2 C", "eV": {"r²SCAN": -0.35, "HSE06": -0.36, "PBEsol": -0.41}, "initial-state_part_in_r²SCAN_eV": 0.51, "final-state_part_in_r²SCAN_eV": -0.86}], "in_r²SCAN": {"bader_charge_without_and_with_the_hole_e": [0.08, -1.2], "species'_gain_of_bader_electrons_with_the_hole": 0.07, "range_of_the_like_atoms'_initial-state_shifts_from_this_one_eV": [0.0, 0.16], "correction_for_the_hole's_images_already_included_eV": 2.28}}], "agreement_of_the_functionals": {"shifts_whose_sign_they_agree_on": 3, "shifts_whose_sign_they_disagree_on": 0, "their_mean_span": "0.06 eV, or 14% of the shifts' mean size"}, "structure": {"about": "In Å, with z along the outward normal. The atoms with lines are numbered, and the rest of the species and the slab's nearest atoms follow.", "cell_ang": [[12.048, 0.0, 0.0], [-0.184, 12.041, 0.0], [0.0, 0.0, 22.0]], "atoms": ["N1 0.00 0.00 0.00", "C2 -0.47 -0.65 -1.11", "C3 -0.98 -1.86 -0.71", "C -0.82 -1.94 0.70", "C -0.20 -0.77 1.11", "H -1.44 -2.60 -1.35", "H -1.14 -2.75 1.34", "H 0.08 -0.43 2.09", "H 0.50 0.88 -0.02", "H -0.39 -0.20 -2.09", "O 2.09 1.99 -0.48", "H 1.28 -2.30 0.58", "H 2.04 2.94 -0.69", "O -0.91 1.68 -4.26", "O -3.08 -3.43 -3.62", "Si 3.24 1.05 -1.13", "H 2.85 -1.01 -0.06", "O 2.20 -2.50 0.29", "O 3.47 -0.27 -0.24", "O -3.34 -0.77 -3.21", "O 1.22 -4.62 -0.93", "O -3.07 1.85 -2.14", "O 2.11 -2.56 -2.34", "O 2.90 0.68 -2.69", "O -2.09 -5.76 -2.58", "O 1.37 2.64 -3.35"]}, "run_times": ["the ground state of a slab in VASP, in PBEsol and then r²SCAN and then HSE06, with its answer to a field (111 atoms): 590 s on 16 vCPUs (AMD EPYC).", "a core hole of a slab in VASP, in PBEsol and then r²SCAN and then HSE06, 3 runs (111 atoms): 589 to 792 s each on 16 vCPUs (AMD EPYC)."]}